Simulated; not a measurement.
{"material": "ZrO2 with N on 1.56% of the anion sites and Cl on 1.56% of the anion sites, stress-free", "series": ["Fluorite oxides with 1 N on anion sites and 1 Cl on anion sites, in a cell of 32 formula units, stress-free: the host changes", "ZrO2 with 1 N on anion sites and 1 X on anion sites, in a cell of 32 formula units, stress-free: the element X changes", "ZrO2 with n N on anion sites and n Cl on anion sites, in a cell of 32 formula units, stress-free: the number n changes"], "method": "Plane-wave PAW DFT in our DFT code, with static nuclei, in a neutral periodic cell of 32 formula units, Zr32O62NCl. Structures were searched with the learned potential PET-MAD, which also proposed the steps, and relaxed on r²SCAN+rVV10's forces at the k-point (¼, ¼, ¼). Values in r²SCAN, PBEsol and LDA are each relaxed again in that functional, on its own lattice, and HSE06's are single points on the r²SCAN+rVV10 structures. Energies, gaps and charges are taken on four k-points that include Γ, after a search for lower electronic states, which also tries spin in the main method, and in the others if the gap is narrow. A gap is between the last filled and the first empty level there, a defect's included. The smooth cutoff is centred at 570 eV, or 510 eV in HSE06. The cell's edges are free and its angles held, but for the monoclinic phase's own. The polar phase's long axis is a, its polar and spacer layers alternate along b, and its polar axis is c. Space groups are those of the pure oxides. Each phase was tested for a plateau by relaxing its atoms further, towards 0.001 eV/Å, and then its cell if they moved, and any fall of over 0.5 meV per formula unit was kept. Coordinations are Hoppe's effective ones, with their weighted bond lengths. PET-MAD tried each compensating vacancy or guest anion on each site in turn, separately in each stress-free phase. The search for the tetragonal phase leans against forms in which Hf and Zr lose their eighth bond, and of two searches for a sevenfold phase, one that keeps it whole is preferred to one that half collapses. Two cells' levels are lined up by the mean electrostatic potential at their O atoms. There is no vibrational, surface or interface energy.", "known_errors": ["The checks against measurements give mean differences, for r²SCAN+rVV10 unless another method is named. Our marks were set beforehand. A value's is in brackets, and changes between compositions or stresses have to be within 50% of their size, with 80% going the right way.", "The polar phase's lattice constants, against measured ones of HfO2 with Ce, Y or Zr and of ZrO2: 0.6% off on 16 values (mark 1%). This met our marks.", "The HSE06 gap, against a film of Hf0.5Zr0.5O2: 6% too high on 1 value (mark 10%). This met our marks.", "The tetragonal phase's energy over the monoclinic's at 0 K, against the heats of that change in hot HfO2 and ZrO2: 28% too high on 2 values (mark 30%); the change is 98% off. This missed our marks.", "Whether the dopants with which one lab found a high remanent polarisation (Y, La, Sr, Ba, Nd, Sm and Er) favour polar over monoclinic HfO2, at 6.25%, more than those with a low one (Al, Ga, In, Mg, Co and Ni): 42 of 42 pairs go the right way. This met our marks. The order within either group wasn't tested.", "Which way HfO2's phases move with more Y, Sr, Ba, Mg or Ce, against experiment: 5 of 6 go the right way. This met our marks. The wrong one is Mg's.", "Other dopants weren't checked, nor the effects of vacancies or strain.", "VASP's r²SCAN+rVV10 differs by 6% on 23 energies (of 36 meV per formula unit on average).", "In undoped crystals, on 33 energies (of 47 meV per formula unit on average), the differences from the RPA are 6% for r²SCAN+rVV10, 33% for r²SCAN, 13% for PBEsol, 35% for LDA and 50% for HSE06.", "A doped cell's stress-free phases are searched twice, the second time harder. So a lower form may remain.", "Another quasi-random arrangement of the dopants changed 84 energies between phases by 24% on average, and 28 meV per formula unit at most."], "doubts": ["Some of these results are doubtful; see the notes after them."], "energy_over_the_polar_phase_meV_per_formula_unit": {"monoclinic (P2₁/c)": {"r²SCAN+rVV10": -38.9, "r²SCAN": -52.9, "PBEsol": -55.2, "LDA": -43.6, "HSE06": -63.4, "methods_agree_on_the_sign": "yes"}, "antipolar orthorhombic (Pbca)": {"r²SCAN+rVV10": -14.2, "r²SCAN": -10.6, "PBEsol": -11.8, "LDA": -13.8, "HSE06": -8.3, "methods_agree_on_the_sign": "yes"}, "tetragonal (P4₂/nmc)": {"r²SCAN+rVV10": 40.0, "r²SCAN": 38.8, "PBEsol": 35.6, "LDA": 30.5, "HSE06": 38.6, "methods_agree_on_the_sign": "yes"}}, "lowest_of_these": {"r²SCAN+rVV10": "monoclinic", "r²SCAN": "monoclinic", "PBEsol": "monoclinic", "LDA": "monoclinic", "HSE06": "monoclinic"}, "changes": {"from": "ZrO2, stress-free", "the monoclinic (P2₁/c) phase's energy over the polar phase's, in meV per formula unit": {"r²SCAN+rVV10": -4.7, "r²SCAN": -2.5, "PBEsol": -2.5, "LDA": -4.1, "HSE06": -0.7, "methods_agree_on_the_sign": "too close to tell"}, "the antipolar orthorhombic (Pbca) phase's energy over the polar phase's, in meV per formula unit": {"r²SCAN+rVV10": -0.4, "r²SCAN": -0.6, "PBEsol": -0.6, "LDA": -0.6, "HSE06": -0.9, "methods_agree_on_the_sign": "too close to tell"}, "the tetragonal (P4₂/nmc) phase's energy over the polar phase's, in meV per formula unit": {"r²SCAN+rVV10": 13.2, "r²SCAN": 8.4, "PBEsol": 9.6, "LDA": 20.4, "HSE06": 6.9, "methods_agree_on_the_sign": "yes"}, "the polar phase's gap, in eV": {"r²SCAN+rVV10": -0.29, "r²SCAN": -0.27, "PBEsol": -0.24, "LDA": -0.29, "HSE06": -0.4, "methods_agree_on_the_sign": "yes"}, "the polar phase's last filled and first empty levels, in eV": {"HSE06": [0.31, -0.09]}}, "phases": {"polar orthorhombic (Pca2₁)": {"search": "PET-MAD relaxed 171 starts, of which 171 kept this phase, and r²SCAN+rVV10 refined 11.", "r²SCAN+rVV10": {"a_b_c_A": [5.288, 5.08, 5.1], "volume_per_cation_site_A3": 34.24, "by_element": {"Zr": {"coordination": 6.7, "bond_A": 2.15, "bader_charge_e": 2.68}, "O": {"coordination": 3.4, "bond_A": 2.149, "bader_charge_e": -1.34}, "N": {"coordination": 3.8, "bond_A": 2.108, "bader_charge_e": -1.66}, "Cl": {"coordination": 3.1, "bond_A": 2.476, "bader_charge_e": -0.7}}, "mean_anion_shifts_from_fluorite_A": {"tetragonal_along_a": 0.361, "polar_along_c": 0.294, "antipolar_along_c": 0.291}, "rms_shift_from_the_pure_phase_A": 0.09}, "r²SCAN": {"a_b_c_A": [5.304, 5.09, 5.115]}, "PBEsol": {"a_b_c_A": [5.272, 5.068, 5.087]}, "LDA": {"a_b_c_A": [5.229, 5.034, 5.046]}, "gap_eV": {"r²SCAN+rVV10": 4.11, "r²SCAN": 4.13, "PBEsol": 3.63, "LDA": 3.61, "HSE06": 5.12}, "lowest_sites_found": [{"what": "N", "bonded_sites": ["Zr", "Zr", "Zr", "Zr"]}, {"what": "Cl", "bonded_sites": ["Zr", "Zr", "Zr"]}]}, "monoclinic (P2₁/c)": {"search": "PET-MAD relaxed 171 starts, of which 171 kept this phase, and r²SCAN+rVV10 refined 10.", "r²SCAN+rVV10": {"a_b_c_A": [5.277, 5.142, 5.258], "angles_deg": [90.0, 90.0, 99.0], "volume_per_cation_site_A3": 35.22, "by_element": {"Zr": {"coordination": 6.7, "bond_A": 2.146, "bader_charge_e": 2.67}, "O": {"coordination": 3.4, "bond_A": 2.147, "bader_charge_e": -1.34}, "N": {"coordination": 3.9, "bond_A": 2.104, "bader_charge_e": -1.67}, "Cl": {"coordination": 3.2, "bond_A": 2.519, "bader_charge_e": -0.7}}}, "r²SCAN": {"a_b_c_A": [5.314, 5.166, 5.256], "angles_deg": [90.0, 90.0, 99.3]}, "PBEsol": {"a_b_c_A": [5.282, 5.14, 5.238], "angles_deg": [90.0, 90.0, 99.5]}, "LDA": {"a_b_c_A": [5.227, 5.098, 5.207], "angles_deg": [90.0, 90.0, 99.4]}, "gap_eV": {"r²SCAN+rVV10": 3.95, "r²SCAN": 3.97, "PBEsol": 3.45, "LDA": 3.43, "HSE06": 4.94}, "last_filled_and_first_empty_levels'_shifts_from_the_polar_phase_eV": {"HSE06": [-0.05, -0.22]}, "lowest_sites_found": [{"what": "N", "bonded_sites": ["Zr", "Zr", "Zr", "Zr"]}, {"what": "Cl", "bonded_sites": ["Zr", "Zr", "Zr"]}]}, "antipolar orthorhombic (Pbca)": {"search": "PET-MAD relaxed 171 starts, of which 171 kept this phase, and r²SCAN+rVV10 refined 8.", "r²SCAN+rVV10": {"a_b_c_A": [5.276, 5.052, 5.103], "volume_per_cation_site_A3": 34.0, "by_element": {"Zr": {"coordination": 6.8, "bond_A": 2.153, "bader_charge_e": 2.68}, "O": {"coordination": 3.4, "bond_A": 2.151, "bader_charge_e": -1.34}, "N": {"coordination": 3.9, "bond_A": 2.106, "bader_charge_e": -1.65}, "Cl": {"coordination": 3.2, "bond_A": 2.485, "bader_charge_e": -0.7}}}, "r²SCAN": {"a_b_c_A": [5.285, 5.065, 5.117]}, "PBEsol": {"a_b_c_A": [5.263, 5.041, 5.09]}, "LDA": {"a_b_c_A": [5.225, 5.005, 5.049]}, "gap_eV": {"r²SCAN+rVV10": 3.97, "r²SCAN": 3.98, "PBEsol": 3.49, "LDA": 3.47, "HSE06": 4.97}, "last_filled_and_first_empty_levels'_shifts_from_the_polar_phase_eV": {"HSE06": [0.03, -0.12]}, "lowest_sites_found": [{"what": "N", "bonded_sites": ["Zr", "Zr", "Zr", "Zr"]}, {"what": "Cl", "bonded_sites": ["Zr", "Zr", "Zr"]}]}, "tetragonal (P4₂/nmc)": {"search": "PET-MAD relaxed 187 starts, of which 187 kept this phase, and r²SCAN+rVV10 refined 18.", "r²SCAN+rVV10": {"a_b_c_A": [5.244, 5.115, 5.11], "volume_per_cation_site_A3": 34.27, "by_element": {"Zr": {"coordination": 6.4, "bond_A": 2.146, "bader_charge_e": 2.68}, "O": {"coordination": 3.2, "bond_A": 2.146, "bader_charge_e": -1.35}, "N": {"coordination": 3.9, "bond_A": 2.113, "bader_charge_e": -1.69}, "Cl": {"coordination": 3.7, "bond_A": 2.55, "bader_charge_e": -0.7}}, "rms_shift_from_the_pure_phase_A": 0.2, "share_of_Hf_and_Zr_with_eight_bonds_of_those_that_vacancies_allow": 0.75}, "r²SCAN": {"a_b_c_A": [5.272, 5.13, 5.124]}, "PBEsol": {"a_b_c_A": [5.209, 5.122, 5.108]}, "LDA": {"a_b_c_A": [5.154, 5.064, 5.059]}, "gap_eV": {"r²SCAN+rVV10": 4.29, "r²SCAN": 4.34, "PBEsol": 3.71, "LDA": 3.69, "HSE06": 5.33}, "last_filled_and_first_empty_levels'_shifts_from_the_polar_phase_eV": {"HSE06": [-0.05, 0.16]}, "lowest_sites_found": [{"what": "N", "bonded_sites": ["Zr", "Zr", "Zr", "Zr"]}, {"what": "Cl", "bonded_sites": ["Zr", "Zr", "Zr", "Zr"]}]}, "non-polar orthorhombic (Pbcn)": {"search": "PET-MAD relaxed 171 starts, of which 171 kept this phase, and r²SCAN+rVV10 refined 18.", "not_found": "In r²SCAN+rVV10 it relaxed to a structure nearer to the polar phase. It ended 0.09 Å rms from the pure polar phase, with 0 atoms over 0.7 Å from its sites, and 2% of the way to the antipolar phase. That end lies at +0.0 meV per formula unit from the polar phase."}}, "r²SCAN+rVV10_structure_of_the_polar_phase": {"cell_A": [[10.575, 0.0, 0.0], [0.0, 10.159, 0.0], [0.0, 0.0, 10.199]], "fractional_positions": {"Zr": "0.0142 0.0063 0.0010; 0.0169 0.0115 0.4959; 0.9846 0.2464 0.2490; 0.9841 0.2419 0.7482; 0.0141 0.5076 0.0011; 0.0161 0.5124 0.5022; 0.9803 0.7445 0.2510; 0.9854 0.7408 0.7518; 0.2359 0.0100 0.2486; 0.2323 0.0060 0.7424; 0.2624 0.2286 0.9804; 0.2677 0.2440 0.4969; 0.2170 0.5460 0.2626; 0.2339 0.5054 0.7513; 0.2658 0.7424 0.9971; 0.2624 0.7437 0.5038; 0.5173 0.0048 0.0000; 0.5151 0.0043 0.5022; 0.5050 0.2289 0.2556; 0.4863 0.2393 0.7474; 0.5125 0.5058 0.0010; 0.5143 0.5074 0.5011; 0.4844 0.7418 0.2509; 0.4848 0.7387 0.7506; 0.7407 0.0041 0.2530; 0.7351 0.0074 0.7508; 0.7666 0.2410 0.9997; 0.7687 0.2429 0.5016; 0.7335 0.5090 0.2508; 0.7337 0.5077 0.7512; 0.7639 0.7379 0.9991; 0.7648 0.7414 0.5021", "O": "0.1360 0.1422 0.1172; 0.1187 0.1487 0.3703; 0.1338 0.1457 0.6213; 0.1149 0.1390 0.8688; 0.0618 0.4196 0.1842; 0.1837 0.4154 0.4400; 0.0649 0.4102 0.6847; 0.1816 0.4038 0.9311; 0.1248 0.6567 0.1212; 0.1352 0.6432 0.6327; 0.1160 0.6401 0.8774; 0.0644 0.9150 0.1845; 0.1874 0.9186 0.4346; 0.0663 0.9075 0.6759; 0.1827 0.9090 0.9282; 0.3890 0.1082 0.1205; 0.3728 0.1038 0.3721; 0.3834 0.1047 0.6223; 0.3676 0.0983 0.8681; 0.4407 0.3345 0.4382; 0.3158 0.3358 0.6837; 0.4307 0.3368 0.9305; 0.3798 0.6078 0.1267; 0.3662 0.6087 0.3789; 0.3840 0.6044 0.6272; 0.3654 0.6039 0.8766; 0.3148 0.8407 0.1811; 0.4330 0.8393 0.4320; 0.3174 0.8382 0.6850; 0.4349 0.8372 0.9324; 0.6409 0.1381 0.1281; 0.6236 0.1387 0.3808; 0.6351 0.1427 0.6274; 0.6155 0.1429 0.8778; 0.5638 0.4044 0.1801; 0.6829 0.4074 0.4292; 0.5666 0.4090 0.6821; 0.6817 0.4083 0.9312; 0.6309 0.6414 0.1259; 0.6135 0.6418 0.3760; 0.6340 0.6421 0.6265; 0.6146 0.6409 0.8764; 0.5660 0.9100 0.1825; 0.6817 0.9065 0.4299; 0.5664 0.9075 0.6812; 0.6838 0.9072 0.9294; 0.8869 0.1078 0.1257; 0.8685 0.1100 0.3747; 0.8851 0.1061 0.6251; 0.8657 0.1050 0.8757; 0.8144 0.3400 0.1805; 0.9334 0.3426 0.4296; 0.8165 0.3403 0.6811; 0.9331 0.3385 0.9315; 0.8796 0.6049 0.1255; 0.8607 0.6091 0.3764; 0.8841 0.6078 0.6274; 0.8652 0.6044 0.8760; 0.8132 0.8402 0.1756; 0.9262 0.8491 0.4273; 0.8167 0.8399 0.6823; 0.9335 0.8378 0.9316", "N": "0.1106 0.6572 0.3826", "Cl": "0.3013 0.3328 0.2020"}}, "notes_on_the_results": {"doubts": ["Of the Hf and Zr that could have eight bonds in the tetragonal cell, fewer keep them in PBEsol (41%) than in r²SCAN+rVV10 (75%). So that cell has distorted there, and part of the difference between the functionals is one of structure."]}, "run_times": ["one phase's search with PET-MAD, and its r²SCAN+rVV10 relaxations in our DFT code, 10 runs (96 atoms): 580 to 3,037 s each on 8 vCPUs (AMD EPYC, AMD EPYC 9755, Intel Xeon).", "tighter r²SCAN+rVV10 relaxations of the phases in our DFT code, 4 runs (96 atoms): 53 to 69 s each on 8 vCPUs (AMD EPYC 9755, Intel Xeon 6975P-C).", "r²SCAN+rVV10 single points in our DFT code, with a search for lower electronic states and Bader charges (96 atoms): 1,612 s on 8 vCPUs (AMD EPYC 9755).", "the phases, bands and saddle relaxed again in r²SCAN, in our DFT code, with steps from PET-MAD (96 atoms): 1,607 s on 8 vCPUs (AMD EPYC 9755).", "tighter r²SCAN relaxations of the phases in our DFT code (96 atoms): 203 s on 8 vCPUs (AMD EPYC 9755).", "r²SCAN single points in our DFT code, with a search for lower electronic states (96 atoms): 843 s on 8 vCPUs (AMD EPYC 9755).", "the phases, bands and saddle relaxed again in PBEsol, in our DFT code, with steps from PET-MAD (96 atoms): 1,791 s on 8 vCPUs (AMD EPYC 9755).", "tighter PBEsol relaxations of the phases in our DFT code (96 atoms): 168 s on 8 vCPUs (AMD EPYC 9755).", "PBEsol single points in our DFT code, with a search for lower electronic states (96 atoms): 170 s on 8 vCPUs (AMD EPYC 9755).", "the phases, bands and saddle relaxed again in LDA, in our DFT code, with steps from PET-MAD (96 atoms): 2,123 s on 8 vCPUs (AMD EPYC 9755).", "tighter LDA relaxations of the phases in our DFT code (96 atoms): 189 s on 8 vCPUs (AMD EPYC 9755).", "LDA single points in our DFT code, with a search for lower electronic states (96 atoms): 168 s on 8 vCPUs (AMD EPYC 9755).", "HSE06 single points in our DFT code, with a search for lower electronic states, 2 runs (96 atoms): 58 to 73 s each on one H100.", "r²SCAN+rVV10 single points in our DFT code, with a search for lower electronic states (96 atoms): 179 s on 8 vCPUs (AMD EPYC 9755)."]}